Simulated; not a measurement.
{"formula": "Zr3CoAl3Si2", "space_group": "P-62m", "property": "optical response and colour of a metal", "method": {"name": "r²SCAN", "program": "dft", "known_error": "In our tests on 21 metals, its reflectance near 633 nm missed the measured one by 4 percentage points in the median, but by 19 to 28 in copper, TiN and AuAl₂, and in an earlier test by 38 in VN."}, "notes": ["The spectrum is that of independent particles, without local fields or spin–orbit coupling. The free electrons' damping isn't calculated, but taken as 0.1 eV. The transitions between bands are smeared by 0.1 eV, and their lifetimes, which would smooth peaks and dips, are left out.", "A reflectance is a flat surface's at normal incidence, and the colour is that of its mirror reflection in daylight. They and ε are means over polarisations. The film is free-standing and has that mean ε, and the sunlight is AM1.5G. The sphere is far smaller than the wavelength, and a value for a range is a mean over photon energy.", "These are the figures of the magnetic order that is given, and can change much with that order. The plasma energy and colour can be far off if the moments are false.", "The lowest plasmon is taken as the first energy at which ε₁ rises through zero with an ε₂ under 2, or under 5 if that zero is sharp. The strongest peak of energy loss can lie far higher. Over 8 eV ε₁ often grazes zero, so the plasmon can be many eV wide, and another zero could have counted. Its energy hasn't been tested against measurement.", "The remaining notes are on the crystal's structure and ground state.", "r²SCAN puts the magnetic metals Cr, Fe and Co too low in energy beside many of their compounds, so one that has been made can seem unstable, most of all where that element is among its competing phases.", "r²SCAN can give a metal moments that are too large, or that the real one lacks, and can choose the wrong order."], "structure": {"cell": {"a": 6.643, "c": 3.872}, "sites": [["Zr", "3f", 0.3953, 0, 0], ["Co", "1a", 0, 0, 0], ["Al", "3g", 0.7618, 0, 0.5], ["Si", "2d", "1/3", "2/3", 0.5]], "relaxed_in": "r²SCAN", "starting_structure": "a calculated one from the Alexandria database"}, "values": {"unscreened_plasma_energy_of_free_electrons_eV": 2.85, "least_unscreened_plasma_energy_over_polarisations_eV": 2.7, "polarisation_of_plasmon_and_onset": "none, as they are those of the mean ε", "lowest_plasmon_eV": 17.38, "interband_onset_eV": null, "reflectance_percent": {"450 nm": 50, "550 nm": 50, "633 nm": 54, "650 nm": 54}, "permittivity_at_633_nm": {"ε1": 5.1, "ε2": 24}, "interband_ε2": {"0.5 eV": 51, "0.75 eV": 25, "1 eV": 22, "1.25 eV": 28, "1.5 eV": 27, "2 eV": 23, "3 eV": 19, "5 eV": 12}, "colour_CIELAB": {"L*": 77, "a*": 1, "b*": 1, "C*": 1}, "sunlight_absorbed_by_an_opaque_piece_percent": 47, "daylight_through_a_10_nm_film_percent": 21, "width_of_hyperbolic_range_eV": 0.0, "absorption_of_a_small_sphere_in_water_um2_per_um3": {"400 to 700 nm": 11, "700 to 1350 nm": 3.9}, "mean_interband_ε2_from_800_to_2500_nm": 28}, "ground_state": {"method": "r²SCAN", "program": "dft", "energy_above_hull_meV_per_atom": 47, "magnetic_order": "ferromagnetic"}, "notes_on_the_results": {"notes": ["The free electrons' plasma energy is 2.85 eV (2.9 across c and 2.7 along c). The mean ε₁ first rises through zero at 0.73 eV, but with an ε₂ of 29 that is too damped to count as a plasmon. The lowest zero that is sharp, or has little loss, is the plasmon at 17.38 eV.", "Up to 8 eV, the mean ε₂ of the transitions between bands has a local peak of 27 at 1.4 eV. It is already over 1 at 0.3 eV, the lowest energy that is looked at, so no onset is given. A clear window, in which it stays under 1 just above the plasmon, is looked for only where the plasmon lies under 5 eV.", "At 633 nm, depending on the polarisation, it reflects 55% across c and 51% along c, a contrast of 4 points.", "The absorption of a small sphere of it in water has no strong, clear peak between 0.5 and 5 eV, but rises to 45 μm² per μm³ by 5 eV. The sphere's plasmon needs ε₁ near −3.5 and a small ε₂.", "From 3.29 eV to 3.70 eV, ε₁ is negative for one polarisation and positive for another, and that is the widest of several such stretches. But to count as hyperbolic it has to be larger in size than ε₂ in both, and no such range is 0.05 eV wide. Within that stretch it comes nearest at 3.44 eV, where ε is −1.3 + 15i across c and 2.0 + 17i along c."]}, "run_times": {"this_property": ["r²SCAN single point with independent-particle optics (9 atoms, 832 k-points, 101 bands, k·p interpolation between the k-points, spin-polarised): 2.3 min on 4 vCPUs (AMD EPYC)."]}}